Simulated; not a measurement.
{"formula": "Li4MnV3(PO4)4", "space_group": "Pm", "property": "magnetic ground state among collinear orders", "method": {"name": "r²SCAN+U (U = 1.7 eV on Mn and 1 eV on V)", "program": "dft", "known_error": "On oxides and halides with a U in our tests, it told rightly whether a magnet has a net moment or is an antiferromagnet in 158 of 184, missed measured ordered moments by 0.3 μB on average, and gave an order to 10 of 11 that really have none. Its competing phases and elements may have used any of our builds. Put on one zero, their energies agreed within 0.13 meV per atom in nine of ten, but about one magnetic run in fifty ended in another state."}, "notes": ["The moments are spins alone, and a site's is that within a sphere whose radius is about 0.4 of its atom's shortest bond.", "A label such as V1 counts that element's sites, in the structure's order.", "In our tests on oxides, the gap in r²SCAN with a U missed measured ones by 0.5 eV on average, and was about as often too wide as too narrow."], "caution": "Some of these results are doubtful; see the notes after them.", "values": {"magnetic_order": "ferrimagnetic", "kind_of_order_is_decided_in_this_method": false, "net_moment_μB_per_formula_unit": 2.0, "magnetisation_T": 0.079, "site_moments_μB": {"Mn": 4.24, "V1": 2.27, "V2": -2.29, "V3": -2.28}, "list_of_orders": [{"order": "the ground state's order (spins opposed in all of the Mn–V3 pairs at 3.85 Å, all of the V1–V2 pairs at 3.86 Å, all of the Mn–V2 pairs at 5.55 Å and all of the V1–V3 pairs at 5.56 Å)", "energy_meV_per_magnetic_atom": -8.0}, {"order": "spins opposed in all of the Mn–V3 pairs at 3.85 Å, all of the V1–V2 pairs at 3.86 Å, all of the Mn–V2 pairs at 5.55 Å and none of the V1–V3 pairs at 5.56 Å", "energy_meV_per_magnetic_atom": -7.9}, {"order": "spins opposed in all of the Mn–V3 pairs at 3.85 Å, all of the V1–V2 pairs at 3.86 Å, none of the Mn–V2 pairs at 5.55 Å and all of the V1–V3 pairs at 5.56 Å", "energy_meV_per_magnetic_atom": -7.9}, {"order": "Mn opposed to V (spins opposed in all of the Mn–V3 pairs at 3.85 Å, none of the V1–V2 pairs at 3.86 Å, all of the Mn–V2 pairs at 5.55 Å and none of the V1–V3 pairs at 5.56 Å)", "energy_meV_per_magnetic_atom": -6.2}, {"order": "parallel spins", "energy_meV_per_magnetic_atom": 0}]}, "structure": {"cell": {"a": 4.706, "b": 6.037, "c": 10.368, "beta": 89.97}, "sites": [["Li", "2c", 0, 0.2487, 0], ["Li", "2c", 0.5006, 0.2518, 0.498], ["Mn", "1a", 0.9748, 0, 0.7221], ["V", "1a", 0.5232, 0, 0.2255], ["V", "1b", 0.0216, 0.5, 0.2733], ["V", "1b", 0.4799, 0.5, 0.7758], ["P", "1a", 0.0921, 0, 0.4079], ["P", "1a", 0.4116, 0, 0.9124], ["P", "1b", 0.5906, 0.5, 0.0907], ["P", "1b", 0.9117, 0.5, 0.5906], ["O", "1a", 0.2132, 0, 0.5458], ["O", "1a", 0.2892, 0, 0.0503], ["O", "1a", 0.7352, 0, 0.9074], ["O", "1a", 0.7684, 0, 0.4043], ["O", "1b", 0.2352, 0.5, 0.596], ["O", "1b", 0.2672, 0.5, 0.0958], ["O", "1b", 0.7111, 0.5, 0.9526], ["O", "1b", 0.7925, 0.5, 0.4524], ["O", "2c", 0.2285, 0.2035, 0.3386], ["O", "2c", 0.2772, 0.2033, 0.8427], ["O", "2c", 0.7281, 0.2971, 0.1606], ["O", "2c", 0.7741, 0.2978, 0.6607]], "relaxed_in": "r²SCAN+U (U = 1.7 eV on Mn and 1 eV on V)", "starting_structure": "a calculated one from the Materials Project"}, "ground_state": {"method": "r²SCAN+U", "program": "dft", "energy_above_hull_meV_per_atom": 10}, "notes_on_the_results": {"notes": ["By their coarse meshes of k-points, the list's energies can be several meV off.", "The magnetic order is undecided, since the lowest states are too close to rank with confidence. One of them has opposed spins and no net moment, and the values are for another. Spins are opposed in all of the Mn–V3 pairs at 3.85 Å and in all of the V1–V2 pairs at 3.86 Å.", "This is the lowest state found from 34 collinear starts. The list's distances and energies, per Mn or V atom, are from rougher runs with fewer k-points, on the structure relaxed from parallel spins. With the full k-points, and relaxed only where that promised a gain, this state lies 8.0 meV per Mn or V atom below parallel spins. Relaxing this order promised next to no gain, so its structure is the one to which the parallel start relaxed. The list leaves out further states, from −7.7 up."]}}